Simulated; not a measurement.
{"formula": "K2MoOCl5", "space_group": "Pnma", "property": "infrared spectrum", "method": {"name": "r²SCAN+U+rVV10 (U = 2.7 eV on Mo), from the harmonic vibrations at Γ and the Born charges, with those charges from Berry phases, and with the electronic permittivity in HSE06", "program": "dft", "known_error": "In our tests of r²SCAN on 200 measured infrared and Raman lines of 41 crystals, half of the frequencies were within 1.6% and nine in ten within 7%, soft ones worst, but no intensity was compared with a measurement; none of those tests was on a magnet."}, "notes": ["In our tests HSE06's electronic permittivity was 5% below the measured one in MnO, and 7 to 25% below PBEsol+U's in four oxides.", "By symmetry, the optical modes are 16Ag + 11B1g + 16B2g + 11B3g, seen in Raman spectra alone; 15B1u + 10B2u + 15B3u, seen in infrared spectra alone; and 11Au, seen in neither.", "Only a few kinds of bond are examined in naming a mode's motion, so it may also stretch others.", "The lines are at their harmonic, transverse frequencies. Stability away from Γ wasn't calculated. Intensities are areas, averaged over directions and for a mole of the formula as it's written. A relative one has the largest as 100, and is null where symmetry forbids the line. Brackets give the direction of the field that is absorbed. Only the main shares of the kinetic energy are given.", "The remaining notes are on the crystal's structure and ground state.", "r²SCAN+U+rVV10 can choose the wrong magnetic order, or give one to a crystal that really has none.", "A U can give moments to a compound with one d electron that really has none, as it does the metal SrVO₃, and VO₂, whose ions really pair."], "caution": "Some of these results are doubtful; see the notes after them.", "values": {"infrared_active_lines": 40, "strongest_line_cm-1": 324, "its_intensity_km_per_mol": 239, "total_intensity_km_per_mol": 1470, "highest_polar_longitudinal_frequency_cm-1": 1021, "lines": [{"frequency_cm-1": 35, "symmetry": "B2g", "relative_intensity": null, "raman_active": true, "kinetic_energy": "Cl 61%, O 18%, K 16%"}, {"frequency_cm-1": 36, "symmetry": "Ag", "relative_intensity": null, "raman_active": true, "kinetic_energy": "Cl 41%, K 31%, Mo 23%"}, {"frequency_cm-1": 40, "symmetry": "B3u (∥ a)", "relative_intensity": 0, "raman_active": false, "kinetic_energy": "Cl 46%, Mo 38%"}, {"frequency_cm-1": 44, "symmetry": "B1g", "relative_intensity": null, "raman_active": true, "kinetic_energy": "Cl 53%, K 41%"}, {"frequency_cm-1": 45, "symmetry": "B3g", "relative_intensity": null, "raman_active": true, "kinetic_energy": "Cl 80%, K 19%"}, {"frequency_cm-1": 46, "symmetry": "Ag", "relative_intensity": null, "raman_active": true, "kinetic_energy": "Cl 40%, Mo 27%, O 17%"}, {"frequency_cm-1": 48, "symmetry": "Au", "relative_intensity": null, "raman_active": false, "kinetic_energy": "Cl 43%, Mo 32%, K 20%"}, {"frequency_cm-1": 50, "symmetry": "B1u (∥ c)", "relative_intensity": 5, "raman_active": false, "kinetic_energy": "Cl 61%, O 19%, K 16%"}, {"frequency_cm-1": 53, "symmetry": "B3g", "relative_intensity": null, "raman_active": true, "kinetic_energy": "Cl 45%, K 30%, Mo 24%"}, {"frequency_cm-1": 55, "symmetry": "B2g", "relative_intensity": null, "raman_active": true, "kinetic_energy": "Cl 50%, Mo 34%"}, {"frequency_cm-1": 57, "symmetry": "B1g", "relative_intensity": null, "raman_active": true, "kinetic_energy": "Cl 77%, K 22%"}, {"frequency_cm-1": 59, "symmetry": "Ag", "relative_intensity": null, "raman_active": true, "kinetic_energy": "Cl 62%, K 18%"}, {"frequency_cm-1": 59, "symmetry": "Au", "relative_intensity": null, "raman_active": false, "kinetic_energy": "K 50%, Cl 47%"}, {"frequency_cm-1": 63, "symmetry": "B2g", "relative_intensity": null, "raman_active": true, "kinetic_energy": "Cl 46%, Mo 39%"}, {"frequency_cm-1": 64, "symmetry": "B1u (∥ c)", "relative_intensity": 0, "raman_active": false, "kinetic_energy": "Cl 45%, Mo 39%"}, {"frequency_cm-1": 65, "symmetry": "B2u (∥ b)", "relative_intensity": 0, "raman_active": false, "kinetic_energy": "K 66%, Cl 32%"}, {"frequency_cm-1": 67, "symmetry": "B3u (∥ a)", "relative_intensity": 7, "raman_active": false, "kinetic_energy": "Cl 52%, K 27%, O 17%"}, {"frequency_cm-1": 69, "symmetry": "B2u (∥ b)", "relative_intensity": 0, "raman_active": false, "kinetic_energy": "Cl 87%"}, {"frequency_cm-1": 71, "symmetry": "B3g", "relative_intensity": null, "raman_active": true, "kinetic_energy": "Cl 68%"}, {"frequency_cm-1": 77, "symmetry": "B3g", "relative_intensity": null, "raman_active": true, "kinetic_energy": "K 81%"}, {"frequency_cm-1": 77, "symmetry": "Au", "relative_intensity": null, "raman_active": false, "kinetic_energy": "Cl 65%, K 33%"}, {"frequency_cm-1": 78, "symmetry": "B3u (∥ a)", "relative_intensity": 8, "raman_active": false, "kinetic_energy": "K 49%, Cl 48%"}, {"frequency_cm-1": 79, "symmetry": "B1g", "relative_intensity": null, "raman_active": true, "kinetic_energy": "Cl 45%, Mo 38%"}, {"frequency_cm-1": 82, "symmetry": "Au", "relative_intensity": null, "raman_active": false, "kinetic_energy": "K 62%, Cl 27%"}, {"frequency_cm-1": 82, "symmetry": "Ag", "relative_intensity": null, "raman_active": true, "kinetic_energy": "K 59%, Cl 26%"}, {"frequency_cm-1": 83, "symmetry": "B2g", "relative_intensity": null, "raman_active": true, "kinetic_energy": "K 80%"}, {"frequency_cm-1": 85, "symmetry": "B1g", "relative_intensity": null, "raman_active": true, "kinetic_energy": "K 61%, Cl 31%"}, {"frequency_cm-1": 87, "symmetry": "B2u (∥ b)", "relative_intensity": 1, "raman_active": false, "kinetic_energy": "K 66%, Cl 30%"}, {"frequency_cm-1": 90, "symmetry": "Au", "relative_intensity": null, "raman_active": false, "kinetic_energy": "Cl 56%, K 34%"}, {"frequency_cm-1": 91, "symmetry": "B1u (∥ c)", "relative_intensity": 22, "raman_active": false, "kinetic_energy": "K 66%, Cl 30%"}, {"frequency_cm-1": 93, "symmetry": "B1g", "relative_intensity": null, "raman_active": true, "kinetic_energy": "K 60%, Cl 34%"}, {"frequency_cm-1": 93, "symmetry": "B2u (∥ b)", "relative_intensity": 19, "raman_active": false, "kinetic_energy": "K 76%, Cl 17%"}, {"frequency_cm-1": 96, "symmetry": "Ag", "relative_intensity": null, "raman_active": true, "kinetic_energy": "K 76%, Cl 20%"}, {"frequency_cm-1": 98, "symmetry": "B1u (∥ c)", "relative_intensity": 4, "raman_active": false, "kinetic_energy": "K 86%"}, {"frequency_cm-1": 100, "symmetry": "B3g", "relative_intensity": null, "raman_active": true, "kinetic_energy": "K 72%, Cl 20%"}, {"frequency_cm-1": 103, "symmetry": "Au", "relative_intensity": null, "raman_active": false, "kinetic_energy": "K 67%, Cl 31%"}, {"frequency_cm-1": 105, "symmetry": "B1g", "relative_intensity": null, "raman_active": true, "kinetic_energy": "K 85%"}, {"frequency_cm-1": 105, "symmetry": "B2u (∥ b)", "relative_intensity": 18, "raman_active": false, "kinetic_energy": "Cl 62%, K 34%"}, {"frequency_cm-1": 106, "symmetry": "B2g", "relative_intensity": null, "raman_active": true, "kinetic_energy": "K 49%, Cl 45%"}, {"frequency_cm-1": 108, "symmetry": "B3u (∥ a)", "relative_intensity": 17, "raman_active": false, "kinetic_energy": "K 64%, Cl 23%"}, {"frequency_cm-1": 108, "symmetry": "Ag", "relative_intensity": null, "raman_active": true, "kinetic_energy": "Cl 56%, K 34%"}, {"frequency_cm-1": 110, "symmetry": "B1u (∥ c)", "relative_intensity": 0, "raman_active": false, "kinetic_energy": "K 56%, Cl 37%"}, {"frequency_cm-1": 115, "symmetry": "B3g", "relative_intensity": null, "raman_active": true, "kinetic_energy": "K 67%, Cl 32%"}, {"frequency_cm-1": 117, "symmetry": "B3u (∥ a)", "relative_intensity": 0, "raman_active": false, "kinetic_energy": "Cl 49%, K 42%"}, {"frequency_cm-1": 120, "symmetry": "B1u (∥ c)", "relative_intensity": 3, "raman_active": false, "kinetic_energy": "Cl 71%, O 17%"}, {"frequency_cm-1": 122, "symmetry": "B3u (∥ a)", "relative_intensity": 3, "raman_active": false, "kinetic_energy": "Cl 60%, K 32%"}, {"frequency_cm-1": 123, "symmetry": "B2g", "relative_intensity": null, "raman_active": true, "kinetic_energy": "K 70%, Cl 27%"}, {"frequency_cm-1": 125, "symmetry": "Ag", "relative_intensity": null, "raman_active": true, "kinetic_energy": "Cl 60%, K 34%"}, {"frequency_cm-1": 126, "symmetry": "B2g", "relative_intensity": null, "raman_active": true, "kinetic_energy": "K 44%, Cl 42%"}, {"frequency_cm-1": 130, "symmetry": "B3u (∥ a)", "relative_intensity": 0, "raman_active": false, "kinetic_energy": "Cl 52%, K 45%"}, {"frequency_cm-1": 130, "symmetry": "B3g", "relative_intensity": null, "raman_active": true, "kinetic_energy": "Cl 77%"}, {"frequency_cm-1": 131, "symmetry": "B1g", "relative_intensity": null, "raman_active": true, "kinetic_energy": "Cl 79%"}, {"frequency_cm-1": 132, "symmetry": "Ag", "relative_intensity": null, "raman_active": true, "kinetic_energy": "Cl 72%, K 25%"}, {"frequency_cm-1": 136, "symmetry": "B2g", "relative_intensity": null, "raman_active": true, "kinetic_energy": "Cl 92%"}, {"frequency_cm-1": 137, "symmetry": "Au", "relative_intensity": null, "raman_active": false, "kinetic_energy": "Cl 60%, K 30%"}, {"frequency_cm-1": 137, "symmetry": "B2u (∥ b)", "relative_intensity": 0, "raman_active": false, "kinetic_energy": "Cl 59%, K 25%"}, {"frequency_cm-1": 138, "symmetry": "B1u (∥ c)", "relative_intensity": 0, "raman_active": false, "kinetic_energy": "Cl 68%, K 24%"}, {"frequency_cm-1": 163, "symmetry": "Au", "relative_intensity": null, "raman_active": false, "kinetic_energy": "Cl 96%"}, {"frequency_cm-1": 164, "symmetry": "B2u (∥ b)", "relative_intensity": 0, "raman_active": false, "kinetic_energy": "Cl 97%"}, {"frequency_cm-1": 166, "symmetry": "Ag", "relative_intensity": null, "raman_active": true, "kinetic_energy": "Cl 58%, Mo 35%"}, {"frequency_cm-1": 172, "symmetry": "B2g", "relative_intensity": null, "raman_active": true, "kinetic_energy": "Cl 64%, Mo 29%"}, {"frequency_cm-1": 172, "symmetry": "B1u (∥ c)", "relative_intensity": 33, "raman_active": false, "kinetic_energy": "Cl 56%, Mo 33%"}, {"frequency_cm-1": 173, "symmetry": "B3g", "relative_intensity": null, "raman_active": true, "kinetic_energy": "Cl 92%"}, {"frequency_cm-1": 173, "symmetry": "B3u (∥ a)", "relative_intensity": 13, "raman_active": false, "kinetic_energy": "Cl 56%, Mo 30%"}, {"frequency_cm-1": 173, "symmetry": "B1g", "relative_intensity": null, "raman_active": true, "kinetic_energy": "Cl 92%"}, {"frequency_cm-1": 178, "symmetry": "B2u (∥ b)", "relative_intensity": 22, "raman_active": false, "kinetic_energy": "Cl 84%"}, {"frequency_cm-1": 178, "symmetry": "B3g", "relative_intensity": null, "raman_active": true, "kinetic_energy": "Cl 85%"}, {"frequency_cm-1": 181, "symmetry": "Au", "relative_intensity": null, "raman_active": false, "kinetic_energy": "Cl 92%"}, {"frequency_cm-1": 182, "symmetry": "B1g", "relative_intensity": null, "raman_active": true, "kinetic_energy": "Cl 90%"}, {"frequency_cm-1": 183, "symmetry": "B3u (∥ a)", "relative_intensity": 24, "raman_active": false, "kinetic_energy": "Cl 73%, Mo 23%"}, {"frequency_cm-1": 184, "symmetry": "Ag", "relative_intensity": null, "raman_active": true, "kinetic_energy": "Cl 71%, Mo 20%"}, {"frequency_cm-1": 186, "symmetry": "B1u (∥ c)", "relative_intensity": 0, "raman_active": false, "kinetic_energy": "Cl 85%"}, {"frequency_cm-1": 195, "symmetry": "B2g", "relative_intensity": null, "raman_active": true, "kinetic_energy": "Cl 80%"}, {"frequency_cm-1": 208, "symmetry": "B1u (∥ c)", "relative_intensity": 13, "raman_active": false, "kinetic_energy": "Cl 65%, O 28%"}, {"frequency_cm-1": 209, "symmetry": "B2g", "relative_intensity": null, "raman_active": true, "kinetic_energy": "Cl 49%, O 41%"}, {"frequency_cm-1": 217, "symmetry": "Ag", "relative_intensity": null, "raman_active": true, "kinetic_energy": "Cl 48%, O 47%"}, {"frequency_cm-1": 217, "symmetry": "B3u (∥ a)", "relative_intensity": 8, "raman_active": false, "kinetic_energy": "Cl 56%, O 40%"}, {"frequency_cm-1": 220, "symmetry": "Ag", "relative_intensity": null, "raman_active": true, "kinetic_energy": "Cl 90%", "motion": "stretches Mo–Cl"}, {"frequency_cm-1": 223, "symmetry": "B3u (∥ a)", "relative_intensity": 4, "raman_active": false, "kinetic_energy": "Cl 82%", "motion": "stretches Mo–Cl"}, {"frequency_cm-1": 227, "symmetry": "Au", "relative_intensity": null, "raman_active": false, "kinetic_energy": "O 63%, Cl 19%, Mo 18%", "motion": "turns MoO groups"}, {"frequency_cm-1": 228, "symmetry": "B2u (∥ b)", "relative_intensity": 39, "raman_active": false, "kinetic_energy": "O 61%, Cl 21%, Mo 17%", "motion": "turns MoO groups"}, {"frequency_cm-1": 230, "symmetry": "B1u (∥ c)", "relative_intensity": 0, "raman_active": false, "kinetic_energy": "Cl 67%, O 29%"}, {"frequency_cm-1": 233, "symmetry": "B2g", "relative_intensity": null, "raman_active": true, "kinetic_energy": "Cl 78%, O 18%", "motion": "stretches Mo–Cl"}, {"frequency_cm-1": 242, "symmetry": "B1g", "relative_intensity": null, "raman_active": true, "kinetic_energy": "O 71%, Cl 25%", "motion": "turns MoO groups"}, {"frequency_cm-1": 243, "symmetry": "B3g", "relative_intensity": null, "raman_active": true, "kinetic_energy": "O 69%, Cl 26%", "motion": "turns MoO groups"}, {"frequency_cm-1": 275, "symmetry": "Ag", "relative_intensity": null, "raman_active": true, "kinetic_energy": "Cl 100%", "motion": "stretches Mo–Cl"}, {"frequency_cm-1": 279, "symmetry": "B2g", "relative_intensity": null, "raman_active": true, "kinetic_energy": "Cl 98%", "motion": "stretches Mo–Cl"}, {"frequency_cm-1": 280, "symmetry": "B1u (∥ c)", "relative_intensity": 0, "raman_active": false, "kinetic_energy": "Cl 100%", "motion": "stretches Mo–Cl"}, {"frequency_cm-1": 292, "symmetry": "B3u (∥ a)", "relative_intensity": 0, "raman_active": false, "kinetic_energy": "Cl 98%", "motion": "stretches Mo–Cl"}, {"frequency_cm-1": 313, "symmetry": "B3u (∥ a)", "relative_intensity": 25, "raman_active": false, "kinetic_energy": "Cl 70%, Mo 28%", "motion": "stretches Mo–Cl"}, {"frequency_cm-1": 314, "symmetry": "Ag", "relative_intensity": null, "raman_active": true, "kinetic_energy": "Cl 66%, Mo 32%", "motion": "stretches Mo–Cl"}, {"frequency_cm-1": 319, "symmetry": "B1u (∥ c)", "relative_intensity": 40, "raman_active": false, "kinetic_energy": "Cl 81%, Mo 18%", "motion": "stretches Mo–Cl"}, {"frequency_cm-1": 323, "symmetry": "B2g", "relative_intensity": null, "raman_active": true, "kinetic_energy": "Cl 89%", "motion": "stretches Mo–Cl"}, {"frequency_cm-1": 324, "symmetry": "B2u (∥ b)", "relative_intensity": 100, "raman_active": false, "kinetic_energy": "Cl 64%, Mo 31%", "motion": "stretches Mo–Cl"}, {"frequency_cm-1": 324, "symmetry": "B3u (∥ a)", "relative_intensity": 23, "raman_active": false, "kinetic_energy": "Cl 87%", "motion": "stretches Mo–Cl"}, {"frequency_cm-1": 324, "symmetry": "Au", "relative_intensity": null, "raman_active": false, "kinetic_energy": "Cl 64%, Mo 31%", "motion": "stretches Mo–Cl"}, {"frequency_cm-1": 329, "symmetry": "Ag", "relative_intensity": null, "raman_active": true, "kinetic_energy": "Cl 90%", "motion": "stretches Mo–Cl"}, {"frequency_cm-1": 330, "symmetry": "B3g", "relative_intensity": null, "raman_active": true, "kinetic_energy": "Cl 61%, Mo 38%", "motion": "stretches Mo–Cl"}, {"frequency_cm-1": 333, "symmetry": "B1g", "relative_intensity": null, "raman_active": true, "kinetic_energy": "Cl 61%, Mo 39%", "motion": "stretches Mo–Cl"}, {"frequency_cm-1": 333, "symmetry": "B2g", "relative_intensity": null, "raman_active": true, "kinetic_energy": "Cl 67%, Mo 32%", "motion": "stretches Mo–Cl"}, {"frequency_cm-1": 337, "symmetry": "B1u (∥ c)", "relative_intensity": 26, "raman_active": false, "kinetic_energy": "Cl 73%, Mo 26%", "motion": "stretches Mo–Cl"}, {"frequency_cm-1": 1004, "symmetry": "Ag", "relative_intensity": null, "raman_active": true, "kinetic_energy": "O 86%", "motion": "stretches Mo–O"}, {"frequency_cm-1": 1007, "symmetry": "B3u (∥ a)", "relative_intensity": 83, "raman_active": false, "kinetic_energy": "O 86%", "motion": "stretches Mo–O"}, {"frequency_cm-1": 1011, "symmetry": "B2g", "relative_intensity": null, "raman_active": true, "kinetic_energy": "O 86%", "motion": "stretches Mo–O"}, {"frequency_cm-1": 1016, "symmetry": "B1u (∥ c)", "relative_intensity": 52, "raman_active": false, "kinetic_energy": "O 86%", "motion": "stretches Mo–O"}]}, "structure": {"cell": {"a": 13.165, "b": 9.827, "c": 6.765}, "sites": [["K", "8d", 0.1431, 0.0018, 0.1751], ["Mo", "4c", 0.4052, 0.25, 0.1732], ["O", "4c", 0.5034, 0.25, 0.0186], ["Cl", "4c", 0.2486, 0.25, 0.4078], ["Cl", "4c", 0.2752, 0.25, 0.9227], ["Cl", "4c", 0.5003, 0.25, 0.479], ["Cl", "8d", 0.1071, 0.5058, 0.6937]], "relaxed_in": "r²SCAN+U+rVV10 (U = 2.7 eV on Mo)", "starting_structure": "a measured one from the Crystallography Open Database"}, "ground_state": {"method": "r²SCAN+U+rVV10", "program": "dft", "energy_above_hull_meV_per_atom": 0, "magnetic_order": "antiferromagnetic"}, "notes_on_the_results": {"notes": ["The second strongest line, at 1007 cm⁻¹, is 83% as strong as the strongest, so a small error could make them change places.", "The Born charges, as means over directions and each element's atoms, are 1.20 for K, 3.77 for Mo, −1.14 for O and −1.01 for Cl. A line's dipole needn't follow from the mean Born charges, since their principal values run from −1.92 to −0.71 for O and from −1.79 to −0.56 for Cl.", "The remaining notes are on the crystal's structure and ground state.", "The gap in r²SCAN+U+rVV10 may be too narrow, but a U on Mo or W can also open a gap in a crystal that is really a metal."]}, "run_times": {"this_property": ["r²SCAN+U+rVV10 finite-difference Γ-point phonons with their ground state (36 atoms, 16 k-points, spin-polarised): 34 min on 16 vCPUs (Intel Xeon).", "r²SCAN+U+rVV10 single point with Berry-phase polarisation, 33 runs (36 atoms, 45 k-points, spin-polarised): 28 s to 2.5 min each on 16 vCPUs, summing to 43 min.", "HSE06 single point (36 atoms, 8 k-points, spin-polarised): 15 min on 16 vCPUs (Intel Xeon).", "HSE06 DFPT permittivity and Born charges with their ground state (36 atoms, 8 k-points, further k-points of its own for the field's response, spin-polarised): 20 min on 32 vCPUs (Intel Xeon).", "Together these used 35 vCPU-hours."]}}